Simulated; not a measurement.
{"formula": "La2RhPd2", "space_group": "Amm2", "property": "orbital make-up of the electronic states", "method": {"name": "r²SCAN, with Löwdin's projections of the states", "program": "our DFT code", "known_error": "In our tests on 61 crystals, our DFT code and VASP agreed within 0.05 eV on a centre and 1 point on a share nine times in ten, but another choice of orbitals often changes a share by 10 to 60% of itself, and typically moves a centre by 0.1 eV, or by 0.3 for an early metal's d and 0.7 for a metal's p."}, "notes": ["Our DFT code projects the states on free atoms' orbitals, made orthogonal by Löwdin's method, and our own script averages over energy, so counts and shares are approximate.", "A shell's centre is the mean energy of the middle 80% of its filled states, over all its element's atoms, and its marks are the means around their 10% and 90% points. Its count includes its share of the bonds, so a formally empty shell has one too.", "Energies are from the Fermi level, and states are counted down to −12 eV, or −17 for La 5d. A shell may have gaps between its marks, so its centre is a mean and needn't be a level. Weight in a distant band can pull a mark far out, and the centre too.", "Densities of states are of both spins, and are converged to about 5%, except beside narrow peaks and in dips. Those at the Fermi level are averaged over about 0.1 eV, so beside a steep edge they take in its tail.", "The rest of the states lies in shells that aren't named, such as most elements' outer s, or in no orbital, as between the atoms. Most metals' empty p shells aren't projected on, so their neighbours' counts and shares take in part of that weight.", "The d shell of La is wide enough to take in part of the neighbours' states, so its weight in the filled states and at the Fermi level can be too high.", "The f shell of La is empty in the free atom, so its count is mixed in from other states, and its weight in the filled states and at the Fermi level depends much on the projection."], "values": {"filled_shells": {"La 5d": {"electrons_per_atom": 2.0, "centre_eV": -2.49, "lower_mark_eV": -4.1, "upper_mark_eV": -0.5}, "La 4f": {"electrons_per_atom": 0.2, "centre_eV": -2.1, "lower_mark_eV": -3.7, "upper_mark_eV": -0.5}, "Rh 4d": {"electrons_per_atom": 8.4, "centre_eV": -2.21, "lower_mark_eV": -3.8, "upper_mark_eV": -1.1}, "Pd 4d": {"electrons_per_atom": 9.3, "centre_eV": -3.08, "lower_mark_eV": -4.1, "upper_mark_eV": -1.8}}, "states_at_the_fermi_level_per_eV_per_atom": 0.51, "mean_states_per_eV_per_atom_in_ranges_from_the_fermi_level": {"−1.5 to 0 eV": 0.73, "−0.3 to 0 eV": 0.45, "0 to 0.3 eV": 0.64, "0 to 1.5 eV": 0.69}, "shares_at_the_fermi_level_percent": {"La 5d": 45, "Rh 4d": 15, "Pd 4d": 12, "La 4f": 4, "the rest": 24}, "states_at_the_fermi_level_per_eV_per_atom_of_its_element": {"La 5d": 0.57, "La 4f": 0.055, "Rh 4d": 0.37, "Pd 4d": 0.16}}, "structure": {"cell": {"a": 3.875, "b": 3.963, "c": 14.803}, "sites": [["La", "2a", 0, 0, 0], ["La", "2a", 0, 0, 0.2486], ["Rh", "2b", 0.5, 0, 0.4542], ["Pd", "2b", 0.5, 0, 0.6381], ["Pd", "2b", 0.5, 0, 0.8269]], "relaxed_in": "r²SCAN", "starting_structure": "a calculated one from the Alexandria database"}, "ground_state": {"method": "r²SCAN", "program": "our DFT code", "energy_above_hull_meV_per_atom": 69, "magnetic_order": "none"}, "notes_on_the_results": {"notes": ["Within 1.5 eV of the Fermi level the density of states, per eV and atom and averaged over about 0.1 eV, is highest (1.68) at the lower end of that range. Within 1.5 eV of the Fermi level it is lowest (0.31) at −0.50 eV."]}, "run_times": {"this_property": ["Our DFT code, r²SCAN single point with density of states (5 atoms, 9×9×9 k-mesh, 17×17×17 k-mesh for the density of states): 41 s on 16 vCPUs (AMD EPYC)."]}}